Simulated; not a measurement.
{"subject": "A step of wet etching: the Si–Si bond of SiH₂–Si on an edge of a ten-atom cage cut from silicon and capped with H, as on a (100) face, attacked in water by OH⁻ with N(CH₃)₄⁺, with 3 further water molecules", "context": "The cluster is a free molecule that stands for one site of silicon, with no lattice to hold it. The etchant is met in concentrated TMAH. Clusters and etchants are crossed systematically, so this needn't be a workable etch, and one step's rate isn't a film's etch rate.", "cluster_smiles": "[SiH2]1[SiH]2[SiH2][SiH]3[SiH2][SiH]1[SiH2][SiH:2]([SiH2]2)[SiH2:1]3", "etchant_smiles": "[OH-:3].C[N+](C)(C)C", "numbered_atoms": "1 is the centre, 2 leaves it, and 3 or an atom like it attacks. Protons on N, O, S and halogens are free to move, so the names are of the starting forms.", "total_charge": 0, "method": {"search": "A learned potential (OrbMol-v2), with a correction for the solvent that we fitted to DFT, searched at random for the complexes, intermediates and saddles, with protons passing directly or by way of the other molecules. It kept only paths on which the named etchant breaks the named bond, though a water may bind the centre too, and which leave the cluster's other bonds whole. So an attack by another of the molecules, on another bond or on a capping group may be faster. Most of that search ran on a quicker network that we taught to copy the potential, which then refined the lowest. All structures are closed shells, so no path by way of radicals, or of the solid's own electrons and holes, was searched.", "structures_and_vibrations": "B3LYP-D4 in PySCF, in a C-PCM continuum of water with SMD's radii (but at least 2 Å for metals), then converged the lowest candidates, followed each saddle downhill to both its ends by relaxations in short steps, and gave the vibrations, by differences of its forces. Its basis is def2-SVP on H to F, and def2-TZVP on heavier atoms without the main groups' f functions, with diffuse functions on N, chalcogens and halogens. Every structure, vibration and energy here is from DFT or beyond. ", "energies": "Final energies are single points by PySCF, in the def2-TZVPD basis with density fitting, in SMD's continuum of water at 25 °C, with SMD18's radii for Br and I and at least 2 Å for each metal. Elements past Kr have def2's scalar-relativistic core potentials, and there is no other relativity, no spin–orbit coupling and no counterpoise correction. The second continuum is C-PCM, with 1.2 times the van der Waals radii (1.32 Å for H, and at least 2.4 Å for metals) and no surface tensions. The values in a vacuum are on the same structures. There most ions with two or more negative charges don't bind their last electrons, which only the basis holds in. CCSD(T) is a composite estimate of its basis limit in a vacuum, with ωB97M-V's solvation energy added: Hartree–Fock in quadruple zeta, MP2's correlation extrapolated from triple and quadruple zeta (both by PySCF), and Psi4's DLPNO-CCSD(T) less its local MP2 in triple zeta, with its normal cut-offs, but for a tight one on pairs and looser ones on triples. The bases are jun-cc-pV(n+d)Z for H, B to F and Al to Cl, cc-pwCVnZ for the d block, and aug-cc-pwCVnZ less its highest diffuse shell for the heavier p block, with core potentials from Cu on. The d block's outer cores and the heavier p block's d shells are correlated, and other cores are frozen. On 14 small reactions of ours, the local approximation was 0.014 eV (0.6% of their mean size) from canonical CCSD(T) on average, and at most 0.04 eV (3%), and bound every complex a little too weakly.", "charges_and_bond_orders": "Charges, Wiberg's bond orders (both in intrinsic atomic orbitals) and frontier levels are ωB97M-V's in SMD. Atoms are numbered by their lines in that point's own structure, and angles are in degrees.", "free_energies": "A free energy adds to each method's energy the zero-point and thermal terms of a rigid rotor and harmonic oscillator, with Grimme's free-rotor entropy for soft modes, at 1 mol/L. Each state is the lowest arrangement that was found for it, with no symmetry number or entropy of conformers, so values are for one bond. Changes of conformer and of hydrogen bonds, the moves of protons away from an intermediate's centre or within the reactants' and products' complexes, and a metal's uptake of water are all taken to be fast.", "barriers_and_rates": "The barrier is the largest rise in free energy along the path, from the separate reactants, their complex, or any intermediate that is reached before that rise's top. B3LYP-D4, with estimated thermal terms, judges which minima off the path are so reached. But where such a minimum seemed deep enough to raise the barrier, and its way in lay within about 30 kJ/mol of that top, ωB97M-V at 25 °C settles it for all methods. Every method's barrier is along the path that is lowest by ωB97M-V, which needn't be its own lowest. Rates are Eyring's, with no tunnelling or recrossing. The continuum is that of pure water at 25 °C at every temperature, which is a rough stand-in for a hot or concentrated bath, and its own entropy is counted in the energy. Bringing molecules together costs a gas's entropy here, so a barrier from the separate reactants probably grows too fast with temperature, by roughly 15 kJ/mol in 100 K, and these rates give no reliable activation energy."}, "known_errors": "These calculations missed their check against measurements, in every method. On 31 measured rates of molecules in water, ωB97M-V's barriers are 13 kJ/mol (17%) off on average, which is over a hundredfold in rate. It orders 49 of 53 clearly different pairs of molecules' rates rightly, but its differences are about as far off as the measured ones are large. Against 19 etch rates of Si, Ge and their compounds, each taken as one site's barrier, it's 27 kJ/mol (30%) off, and orders only 16 of 21 clear pairs rightly, so it doesn't predict selectivities. Its 22 activation energies are 30 kJ/mol (51%) too low on average. No molecule tested an oxidation, fluoride's attack on Si, or any bond of Si or Ge but Si–O, and nothing tested HfO₂, ZrO₂, a low-k film or any III–V compound but AlN. For Si–Si and Si–H bonds, ωB97M-V's barriers are 4 kJ/mol (5%) off on average against five etch rates of silicon, in baths with no oxidant. Water's own path also runs in such a bath, so a barrier above water's doesn't mean that this etchant slows the step. In our own tests, three new searches in place of the one, with an earlier and less thorough way of following them up, moved 102 barriers by 4 kJ/mol (6%) on average, 13 of them by over 10, and by at most 26. Converging and vibrating the structures again in a triple-zeta basis on every atom moved 21 smaller cases' barriers by 1.2 kJ/mol (1.4%) on average, and by at most 4. The forces leave out the grid's response. Adding it, on a finer grid, moved 34 structures' free energies by 0.3 kJ/mol on average (0.4% of a typical barrier), and by at most 3.", "separate_reactants": {"about": "The zero of every level is the cluster alone at 1 mol/L, and the etchant together with its waters at 1 mol/L, each in the continuum. That leaves out the coming together of C₄H₁₂N⁺ and OH⁻ from a dilute bath, whose free energy is +6 kJ/mol by ωB97M-V at 1 mol/L, from three waters round each.", "cluster": {"centre": "Si10", "centre's_charge": 0.24, "centre's_neighbours": [{"atoms": "Si10–Si8", "group": "SiH(Si)(Si), which leaves", "length_ang": 2.347, "bond_order": 0.99, "charge": 0.03}, {"atoms": "Si10–Si4", "group": "SiH(Si)(Si)", "length_ang": 2.348, "bond_order": 0.99, "charge": 0.03, "angle_from_the_leaving_atom": 110}, {"atoms": "Si10–H25", "group": "H", "length_ang": 1.49, "bond_order": 0.96, "charge": -0.1, "angle_from_the_leaving_atom": 110}, {"atoms": "Si10–H26", "group": "H", "length_ang": 1.49, "bond_order": 0.96, "charge": -0.1, "angle_from_the_leaving_atom": 110}], "highest_filled_eV": -9.508, "lowest_empty_eV": 0.382}, "etchant_with_its_waters": {"molecules": "C₄H₁₂N⁺ + OH⁻ + 3 H₂O", "highest_filled_eV": -9.823}}, "mechanism": "associative: the centre takes a new group, and the bond breaks afterwards", "lowest_path_found": [{"point": "the reactants' complex", "molecules": "Si₁₀H₁₆ + C₄H₁₂N⁺ + OH⁻ + 3 H₂O", "free_energy_at_25_C_kJ_per_mol": {"ωB97M-V": 23.9, "PBE0-D3(BJ)": 22.5, "r²SCAN-D4": 27.8, "LC-ωPBE-D3(BJ)": 22.0, "ωB97M-V in C-PCM": 35.0}, "energy_without_thermal_terms_by_ωB97M-V_kJ_per_mol": -32.0, "centre": "Si10", "centre's_charge": 0.24, "centre's_neighbours": [{"atoms": "Si10–Si8", "group": "SiH(Si)(Si), which leaves", "length_ang": 2.346, "bond_order": 0.99, "charge": 0.03}, {"atoms": "Si10–Si4", "group": "SiH(Si)(Si)", "length_ang": 2.347, "bond_order": 0.99, "charge": 0.03, "angle_from_the_leaving_atom": 110}, {"atoms": "Si10–H34", "group": "H", "length_ang": 1.49, "bond_order": 0.96, "charge": -0.1, "angle_from_the_leaving_atom": 110}, {"atoms": "Si10–H35", "group": "H", "length_ang": 1.488, "bond_order": 0.96, "charge": -0.11, "angle_from_the_leaving_atom": 110}], "imaginary_modes_counted_as_real_per_cm": ["24i", "5i"]}, {"point": "saddle 1", "what": "Between the two ends of its descents, Si10–O11 forms.", "unstable_mode_per_cm": "87i", "that_mode_mostly_changes": ["Si10–O11"], "free_energy_at_25_C_kJ_per_mol": {"ωB97M-V": 37.6, "PBE0-D3(BJ)": 45.0, "r²SCAN-D4": 43.1, "LC-ωPBE-D3(BJ)": 43.0, "ωB97M-V in C-PCM": 34.5}, "energy_without_thermal_terms_by_ωB97M-V_kJ_per_mol": -29.9, "centre": "Si10", "centre's_charge": 0.32, "centre's_neighbours": [{"atoms": "Si10–Si8", "group": "SiH(Si)(Si), which leaves", "length_ang": 2.339, "bond_order": 0.98, "charge": 0.05}, {"atoms": "Si10–Si4", "group": "SiH(Si)(Si)", "length_ang": 2.34, "bond_order": 0.98, "charge": 0.05, "angle_from_the_leaving_atom": 112}, {"atoms": "Si10–O11", "group": "OH", "length_ang": 2.398, "bond_order": 0.14, "charge": -0.89, "hydrogen_bonds_accepted": 2, "angle_from_the_leaving_atom": 87}, {"atoms": "Si10–H34", "group": "H", "length_ang": 1.482, "bond_order": 0.94, "charge": -0.12, "angle_from_the_leaving_atom": 121}, {"atoms": "Si10–H35", "group": "H", "length_ang": 1.529, "bond_order": 0.85, "charge": -0.21, "angle_from_the_leaving_atom": 98}]}, {"point": "intermediate 1", "what": "an adduct", "molecules": "Si₁₀H₁₇O⁻ + C₄H₁₂N⁺ + 3 H₂O", "free_energy_at_25_C_kJ_per_mol": {"ωB97M-V": 7.3, "PBE0-D3(BJ)": 14.2, "r²SCAN-D4": 19.5, "LC-ωPBE-D3(BJ)": 26.9, "ωB97M-V in C-PCM": 4.2}, "energy_without_thermal_terms_by_ωB97M-V_kJ_per_mol": -61.8, "centre": "Si10", "centre's_charge": 0.7, "centre's_neighbours": [{"atoms": "Si10–Si8", "group": "SiH(Si)(Si), which leaves", "length_ang": 2.883, "bond_order": 0.43, "charge": -0.27}, {"atoms": "Si10–Si4", "group": "SiH(Si)(Si)", "length_ang": 2.34, "bond_order": 0.96, "charge": -0.01, "angle_from_the_leaving_atom": 87}, {"atoms": "Si10–O18", "group": "OH", "length_ang": 1.768, "bond_order": 0.52, "charge": -0.87, "hydrogen_bonds_accepted": 2, "angle_from_the_leaving_atom": 171}, {"atoms": "Si10–H34", "group": "H", "length_ang": 1.485, "bond_order": 0.91, "charge": -0.15, "angle_from_the_leaving_atom": 80}, {"atoms": "Si10–H35", "group": "H", "length_ang": 1.477, "bond_order": 0.9, "charge": -0.16, "angle_from_the_leaving_atom": 79}]}, {"point": "held point 1", "what": "No lower saddle was found for this part, in which Si10–Si8 breaks. In its place this is the structure relaxed with Si8–Si10 held apart, from which DFT falls to the bonded side when it's let go.", "force_left_on_that_bond_eV_per_ang": 0.13, "free_energy_at_25_C_kJ_per_mol": {"ωB97M-V": 23.2, "PBE0-D3(BJ)": 43.4, "r²SCAN-D4": 45.1, "LC-ωPBE-D3(BJ)": 56.7, "ωB97M-V in C-PCM": 19.9}, "energy_without_thermal_terms_by_ωB97M-V_kJ_per_mol": -46.1, "centre": "Si10", "centre's_charge": 0.86, "centre's_neighbours": [{"atoms": "Si10–Si8", "group": "SiH(Si)(Si), which leaves", "length_ang": 4.216, "bond_order": 0.04, "charge": -0.44}, {"atoms": "Si10–Si4", "group": "SiH(Si)(Si)", "length_ang": 2.348, "bond_order": 0.96, "charge": -0.02, "angle_from_the_leaving_atom": 72}, {"atoms": "Si10–O18", "group": "OH", "length_ang": 1.694, "bond_order": 0.7, "charge": -0.85, "hydrogen_bonds_accepted": 2, "angle_from_the_leaving_atom": 155}, {"atoms": "Si10–H34", "group": "H", "length_ang": 1.489, "bond_order": 0.92, "charge": -0.16, "angle_from_the_leaving_atom": 93}, {"atoms": "Si10–H35", "group": "H", "length_ang": 1.472, "bond_order": 0.93, "charge": -0.15, "angle_from_the_leaving_atom": 58}]}, {"point": "intermediate 2", "what": "an intermediate with the bond broken and a new group on the centre", "molecules": "Si₁₀H₁₇O⁻ + C₄H₁₂N⁺ + 3 H₂O", "free_energy_at_25_C_kJ_per_mol": {"ωB97M-V": 1.5, "PBE0-D3(BJ)": 12.3, "r²SCAN-D4": 11.3, "LC-ωPBE-D3(BJ)": 25.1, "ωB97M-V in C-PCM": -2.5}, "energy_without_thermal_terms_by_ωB97M-V_kJ_per_mol": -65.4, "centre": "Si10", "centre's_charge": 0.86, "centre's_neighbours": [{"atoms": "Si10–Si8", "group": "SiH(Si)(Si), which leaves", "length_ang": 4.255, "bond_order": 0, "charge": -0.4}, {"atoms": "Si10–Si4", "group": "SiH(Si)(Si)", "length_ang": 2.348, "bond_order": 0.96, "charge": -0.03, "angle_from_the_leaving_atom": 77}, {"atoms": "Si10–O11", "group": "OH", "length_ang": 1.667, "bond_order": 0.74, "charge": -0.87, "hydrogen_bonds_accepted": 2, "angle_from_the_leaving_atom": 41}, {"atoms": "Si10–H34", "group": "H", "length_ang": 1.488, "bond_order": 0.91, "charge": -0.17, "angle_from_the_leaving_atom": 109}, {"atoms": "Si10–H35", "group": "H", "length_ang": 1.487, "bond_order": 0.93, "charge": -0.15, "angle_from_the_leaving_atom": 138}]}, {"point": "saddle 2", "what": "Between the two ends of its descents, H36 moves from O11 to Si8.", "unstable_mode_per_cm": "1315i", "that_mode_mostly_changes": ["O11–H36", "Si8–H36"], "free_energy_at_25_C_kJ_per_mol": {"ωB97M-V": 20.8, "PBE0-D3(BJ)": 25.4, "r²SCAN-D4": 15.6, "LC-ωPBE-D3(BJ)": 37.5, "ωB97M-V in C-PCM": 20.6}, "energy_without_thermal_terms_by_ωB97M-V_kJ_per_mol": -39.0, "centre": "Si10", "centre's_charge": 0.86, "centre's_neighbours": [{"atoms": "Si10–Si8", "group": "SiH(Si)(Si), which leaves", "length_ang": 4.223, "bond_order": 0, "charge": -0.19}, {"atoms": "Si10–Si4", "group": "SiH(Si)(Si)", "length_ang": 2.356, "bond_order": 0.94, "charge": -0.04, "angle_from_the_leaving_atom": 79}, {"atoms": "Si10–O11", "group": "OH", "length_ang": 1.635, "bond_order": 0.83, "charge": -0.95, "hydrogen_bonds_accepted": 2, "angle_from_the_leaving_atom": 38}, {"atoms": "Si10–H34", "group": "H", "length_ang": 1.493, "bond_order": 0.89, "charge": -0.18, "angle_from_the_leaving_atom": 114}, {"atoms": "Si10–H35", "group": "H", "length_ang": 1.494, "bond_order": 0.91, "charge": -0.17, "angle_from_the_leaving_atom": 136}], "other_changing_bonds": [{"atoms": "Si8–H36", "length_ang": 1.812, "bond_order": 0.58}, {"atoms": "O11–H36", "length_ang": 1.295, "bond_order": 0.34}]}, {"point": "the products' complex", "molecules": "Si₁₀H₁₇O⁻ + C₄H₁₂N⁺ + 3 H₂O", "free_energy_at_25_C_kJ_per_mol": {"ωB97M-V": -57.0, "PBE0-D3(BJ)": -36.9, "r²SCAN-D4": -48.4, "LC-ωPBE-D3(BJ)": -39.5, "ωB97M-V in C-PCM": -59.7}, "energy_without_thermal_terms_by_ωB97M-V_kJ_per_mol": -118.0, "centre": "Si10", "centre's_charge": 0.92, "centre's_neighbours": [{"atoms": "Si10–Si8", "group": "SiH₂(Si)(Si), which leaves", "length_ang": 6.435, "bond_order": 0, "charge": 0.21}, {"atoms": "Si10–Si4", "group": "SiH(Si)(Si)", "length_ang": 2.364, "bond_order": 0.89, "charge": -0.06}, {"atoms": "Si10–O11", "group": "O", "length_ang": 1.605, "bond_order": 0.94, "charge": -1.06, "hydrogen_bonds_accepted": 2}, {"atoms": "Si10–H34", "group": "H", "length_ang": 1.501, "bond_order": 0.88, "charge": -0.2}, {"atoms": "Si10–H35", "group": "H", "length_ang": 1.502, "bond_order": 0.87, "charge": -0.21}], "imaginary_modes_counted_as_real_per_cm": ["14i"]}], "barrier": {"at_25_C_kJ_per_mol": {"ωB97M-V": 37.6, "PBE0-D3(BJ)": 45.0, "r²SCAN-D4": 45.1, "LC-ωPBE-D3(BJ)": 56.7, "ωB97M-V in C-PCM": 35.0}, "range_over_the_methods_kJ_per_mol": 21.7, "that_range_as_percent_of_ωB97M-V's_barrier": 58, "by_ωB97M-V_it_runs": "from the separate reactants to saddle 1", "its_parts_by_ωB97M-V_kJ_per_mol": {"energy_in_a_vacuum": -94.4, "the_continuum": 64.5, "zero_point_energy": 9.7, "thermal_enthalpy": -1.1, "minus_T_times_entropy": 58.9}}, "rates": [{"celsius": 25, "barrier_by_ωB97M-V_kJ_per_mol": 37.6, "log10_of_the_rate_per_second_with_1_mol_per_L_of_etchant_with_its_parts_together": {"ωB97M-V": 6.2, "PBE0-D3(BJ)": 4.9, "r²SCAN-D4": 4.9, "LC-ωPBE-D3(BJ)": 2.9, "ωB97M-V in C-PCM": 6.7}}, {"celsius": 80, "barrier_by_ωB97M-V_kJ_per_mol": 48.7, "log10_of_the_rate_per_second_with_1_mol_per_L_of_etchant_with_its_parts_together": {"ωB97M-V": 5.7, "PBE0-D3(BJ)": 4.6, "r²SCAN-D4": 4.6, "LC-ωPBE-D3(BJ)": 2.9, "ωB97M-V in C-PCM": 6.1}}], "net_reaction": {"about": "That bond's reaction with the neutral reagent, between separate molecules in the continuum with no explicit water, each at 1 mol/L but for water, which is pure. Against eight measured equilibria, ωB97M-V's net reactions are 28 kJ/mol (109%) too favourable for the four in which HF replaces a borate's OH, and 6 (47%) off on average for the rest.", "smiles": "O + [SiH2]1[SiH]2[SiH2][SiH]3[SiH2][SiH]1[SiH2][SiH]([SiH2]2)[SiH2]3 >> O[SiH2][SiH]1[SiH2][SiH]2[SiH2][SiH2][SiH2][SiH]([SiH2]1)[SiH2]2", "free_energy_at_25_C_kJ_per_mol": {"ωB97M-V": -30.1, "PBE0-D3(BJ)": -11.1, "r²SCAN-D4": -24.7, "LC-ωPBE-D3(BJ)": -14.2, "CCSD(T)": -21.5, "ωB97M-V in C-PCM": -32.1}, "energy_without_thermal_terms_by_ωB97M-V_kJ_per_mol": -50.3}, "other_saddles_or_held_points": {"about": "These are the structures' own B3LYP-D4 energies, with no thermal terms, above the reactants' complex. None is on the paths above.", "list": [{"between": ["the reactants' complex", "intermediate 2"], "is_a_saddle": true, "energy_kJ_per_mol": 36.4, "changing_bonds_ang": ["Si–Si 2.45", "Si–O 2.13", "O–H 1.10", "O–H 1.36"]}]}, "starts_in_the_search": 9464, "series": ["A bond on an edge of a ten-atom cage cut from silicon and capped with H, as on a (100) face, in which what changes is the centre's groups", "Si–Si bonds of a centre with H in cages cut from silicon, in which what changes is the site", "MH₂–M′ in a ten-atom cage, as on a (100) face, in which what changes is the elements", "SiH₂–Si on an edge of a ten-atom cage cut from silicon and capped with H, as on a (100) face with each etchant"], "run_times": ["search by a learned potential (OrbMol-v2) plus a model of solvation (54 atoms): 2,217 s on 32 vCPUs (AMD EPYC).", "convergence of saddles, with the descents to their ends, by B3LYP-D4 in C-PCM water, in PySCF, 4 runs (54 atoms): 5,448 to 8,031 s each on 32 vCPUs (AMD EPYC, Intel Xeon).", "relaxation of the lowest candidates by B3LYP-D4 in C-PCM water, in PySCF, 4 runs (54 atoms): 2,456 to 3,538 s each on 32 vCPUs (AMD EPYC, Intel Xeon).", "vibrations by B3LYP-D4 in C-PCM water, in PySCF, 37 runs (26 to 54 atoms): 543 to 3,528 s each on 32 vCPUs (AMD EPYC, Intel Xeon).", "def2-TZVPD single points in PySCF, in four functionals in SMD water, and in ωB97M-V also in C-PCM and a vacuum, 9 runs (54 atoms): 1,108 to 2,439 s each on 32 vCPUs (AMD EPYC, Intel Xeon).", "search by a learned potential (OrbMol-v2) plus a model of solvation, 3 runs (26 to 29 atoms): 37 to 2,044 s each on 16 vCPUs (AMD EPYC, Intel Xeon).", "relaxation of the lowest candidates by B3LYP-D4 in C-PCM water, in PySCF, 2 runs (26 to 29 atoms): 52 to 811 s each on 16 vCPUs (AMD EPYC).", "relaxation of the lowest candidates by B3LYP-D4 in C-PCM water, in PySCF (28 atoms): 419 s on 8 vCPUs (AMD EPYC).", "vibrations by B3LYP-D4 in C-PCM water, in PySCF (28 atoms): 659 s on 16 vCPUs (AMD EPYC).", "search by a learned potential (OrbMol-v2) plus a model of solvation (3 atoms): 10 s on 4 vCPUs (AMD EPYC).", "relaxation of the lowest candidates by B3LYP-D4 in C-PCM water, in PySCF (3 atoms): 17 s on 4 vCPUs (AMD EPYC).", "vibrations by B3LYP-D4 in C-PCM water, in PySCF (3 atoms): 7 s on 4 vCPUs (AMD EPYC).", "def2-TZVPD single points in PySCF, in four functionals in SMD water, and in ωB97M-V also in C-PCM and a vacuum, 3 runs (3 to 28 atoms): 18 to 874 s each on 4 vCPUs (AMD EPYC).", "def2-TZVPD single points in PySCF, in four functionals in SMD water, and in ωB97M-V also in C-PCM and a vacuum (29 atoms): 699 s on 8 vCPUs (AMD EPYC)."]}